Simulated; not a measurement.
{"formula": "Li2Ti2CoRhSi2", "space_group": "P-4m2", "property": "spin–orbit splittings at the band edges", "method": {"name": "r²SCAN with spin–orbit coupling", "program": "dft", "known_error": "In our tests on 11 semiconductors with no atom heavier than tellurium, r²SCAN's split-off energies were typically 5% under the measured ones (in Carrier and Wei, arXiv:cond-mat/0403409), while its gaps are usually too narrow, and its spin splittings have had only one test against measurement (Sakano et al., arXiv:1205.3005)."}, "notes": ["The bands, and so the gap, were made self-consistent with spin–orbit coupling, with no atom moved.", "The remaining notes are on the crystal's structure and ground state.", "r²SCAN puts the magnetic metals Cr, Fe and Co too low in energy beside many of their compounds, so one that has been made can seem unstable, most of all where that element is among its competing phases.", "In an intermetallic compound, boride, carbide or silicide of a transition metal, the gap in r²SCAN can be too wide as well as too narrow."], "structure": {"cell": {"a": 4.106, "c": 5.857}, "sites": [["Li", "1a", 0, 0, 0], ["Li", "1c", 0.5, 0.5, 0.5], ["Ti", "2g", 0, 0.5, 0.2375], ["Co", "1b", 0.5, 0.5, 0], ["Rh", "1d", 0, 0, 0.5], ["Si", "2g", 0, 0.5, 0.7578]], "relaxed_in": "r²SCAN", "starting_structure": "a calculated one from the Open Quantum Materials Database"}, "values": {"r²SCAN_gap_without_the_coupling_eV": 1.2, "r²SCAN_gap_with_the_coupling_eV": 1.2, "valence_top_at": "R", "conduction_bottom_at": "M", "valence_spin_splitting_meV": 0, "valence_spin_splitting_coefficient_α_eV_Å": "under 0.05", "conduction_spin_splitting_meV": 0, "conduction_spin_splitting_coefficient_α_eV_Å": 0.09}, "ground_state": {"method": "r²SCAN", "program": "dft", "energy_above_hull_meV_per_atom": 7, "magnetic_order": "none"}, "notes_on_the_results": {"notes": ["Without the coupling, the conduction edge at M has three levels within 2.5 meV. With it, the second pair of levels there lies 12 meV higher than the first, and the third 21 meV higher. The closest fit to one threefold level has a split-off energy of 17 meV. That doesn't count as a value, since unrelated levels can fit so small an energy by chance.", "Without the coupling, the valence edge isn't a threefold level that lies clear of the other bands, so it gets no split-off energy.", "Spins at the valence edge: the band's two branches lie within 1 meV of each other. Near R they have no splitting that is linear in k, or one with a coefficient under 0.05 eV Å. The fit gives about 0.047, which is too small to be resolved here.", "Spins at the conduction edge: the band's two branches lie within 1 meV of each other. Near M they part by 2αk, with a linear coefficient α of 0.09 eV Å across [0 0 1] and next to nothing along it. The spins turn the opposite way to k as k goes round the point, in Dresselhaus's pattern. Their component along any one axis makes up at most 50% of their squared length, with each direction of k weighted by its splitting squared. Rashba's pattern makes up 0% of the spins' squared length, with the same weights."]}, "run_times": {"this_property": ["r²SCAN+SOC single point with band energies (8 atoms, 96 k-points, with a search for the band edges over many further k-points): 10 s on 16 vCPUs (Intel Xeon)."]}}